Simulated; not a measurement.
{"formula": "CaNi3ZnAl", "space_group": "P2/m", "property": "relaxed structure and formation energy", "method": {"name": "r²SCAN", "program": "dft", "known_error": "On alloys and other crystals with few anions or none in our tests, it missed measured formation enthalpies by 0.05 eV per atom and volumes by 1.5% on average. Its competing phases and elements may have used any of our builds. Put on one zero, their energies agreed within 0.13 meV per atom in nine of ten, but about one magnetic run in fifty ended in another state."}, "notes": ["A learned potential took the relaxation's first steps, and DFT finished it. No distortion of lower symmetry was looked for, except any that an order of spins or orbitals brings, so the crystal may be unstable against one.", "The hull is built from a list of measured and predicted phases of these elements, in the same method. Most of those were relaxed by a learned potential and then loosely by DFT, which in a few left the potential's cell as it was.", "In our tests the cohesive energies of 22 transition metals missed by 0.4 eV per atom on average, and a compound carries its elements' errors in proportion.", "The states at the Fermi level are averaged over about 0.1 eV.", "A label such as Ni1 counts that element's sites, in the structure's order.", "Our list of phases has no other structure of this formula, so none was compared."], "structure": {"cell": {"a": 4.957, "b": 3.952, "c": 5.109, "beta": 117.89}, "sites": [["Ca", "1a", 0, 0, 0], ["Ni", "1h", 0.5, 0.5, 0.5], ["Ni", "2m", 0.3258, 0, 0.6492], ["Zn", "1e", 0.5, 0.5, 0], ["Al", "1f", 0, 0.5, 0.5]], "relaxed_in": "r²SCAN", "before_relaxation": {"source": "a calculated one, made by putting other elements into a structure from the Materials Project or the Crystallography Open Database and relaxing it with the learned potential PET-OMat", "space_group": "P2/m", "cell": {"a": 4.992, "b": 3.988, "c": 5.155, "beta": 118.09}, "sites": [["Ca", "1a", 0, 0, 0], ["Ni", "1h", 0.5, 0.5, 0.5], ["Ni", "2m", 0.3234, 0, 0.6494], ["Zn", "1e", 0.5, 0.5, 0], ["Al", "1f", 0, 0.5, 0.5]]}}, "values": {"formation_energy_eV_per_atom": -0.339, "energy_above_hull_meV_per_atom": 43, "cohesive_energy_eV_per_atom": 3.86, "band_gap_eV": 0.0, "states_at_fermi_level_per_eV_per_atom": 0.53, "unenhanced_sommerfeld_coefficient_mJ_per_K2_per_mol_of_atoms": 1.24, "density_g_per_cm3": 5.79, "volume_Å3_per_atom": 14.74, "magnetic_order": "none", "dimensions_of_bonding": 3, "is_polar": false, "nearest_neighbours_Å": {"Ni–Ni": 2.42, "Ni–Al": 2.44, "Ni–Zn": 2.53, "Ca–Ni": 2.92}, "neighbours": {"Ca": "10 Ni at 2.92 to 3.26 Å, 4 Zn at 3.17 Å and 4 Al at 3.23 Å", "Ni1": "4 Ni at 2.42 Å, 2 Al at 2.48 Å, 2 Zn at 2.55 Å and 4 Ca at 3.26 Å [icosahedron]", "Ni2": "4 Ni (2 at 2.42, 1 at 2.79 and 1 at 2.85 Å), 2 Al at 2.44 Å, 2 Zn at 2.53 Å and 3 Ca (1 at 2.92, 1 at 2.93 and 1 at 2.96 Å)", "Zn": "6 Ni (4 at 2.53 and 2 at 2.55 Å), 2 Al at 2.60 Å and 4 Ca at 3.17 Å [distorted icosahedron]", "Al": "6 Ni (4 at 2.44 and 2 at 2.48 Å), 2 Zn at 2.60 Å and 4 Ca at 3.23 Å [icosahedron]"}, "shortest_distances_of_other_pairs_Å": {"Ca–Ca": 3.95, "Zn–Zn": 3.95, "Al–Al": 3.95}, "lowest_mixture_of_other_formulas": [{"formula": "Ni5Al3", "space_group": "Cmmm", "share_of_atoms": 0.444, "formation_energy_eV_per_atom": -0.559, "structure_is_from": "the Materials Project"}, {"formula": "Ca3Ni4Zn4", "space_group": "I-43m", "share_of_atoms": 0.306, "formation_energy_eV_per_atom": -0.261, "structure_is_from": "Alexandria"}, {"formula": "Ca3Ni4Zn2", "space_group": "C2/m", "share_of_atoms": 0.25, "formation_energy_eV_per_atom": -0.216, "structure_is_from": "Alexandria"}], "energy_above_that_mixture_meV_per_atom": 43}, "notes_on_the_results": {"notes": ["The formation energy is relative to fcc Ca, ferromagnetic fcc Ni, hcp Zn and fcc Al.", "No lower state came from starting with parallel or opposed spins."]}, "run_times": {"relaxation_and_ground_state": ["r²SCAN single point, 13 runs: from 5 s (6 atoms, 360 k-points, light settings) to 61 s (12 atoms, 192 k-points, spin-polarised, light settings) on 4 vCPUs, summing to 4.6 min.", "r²SCAN single point (12 atoms, 180 k-points, spin-polarised, light settings): 8 s on 16 vCPUs (AMD EPYC).", "r²SCAN relaxation (6 atoms, 420 k-points, 6 steps): 17 s on 4 vCPUs (Intel Xeon 6975P-C).", "r²SCAN relaxation (6 atoms, 1,008 k-points, 4 steps): 3 s on one H100 GPU.", "r²SCAN single point with band energies (6 atoms, 480 k-points, bands at 681 k-points): 55 s on 4 vCPUs (Intel Xeon Platinum 8488C).", "Together these used 25 vCPU-minutes and 3 s of an H100."]}}